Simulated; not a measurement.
{"formula": "HfCo5B2", "space_group": "Immm", "property": "orbital make-up of the electronic states", "method": {"name": "r²SCAN, with Löwdin's projections of the states", "program": "our DFT code", "known_error": "In our tests on 61 crystals, our DFT code and VASP agreed within 0.05 eV on a centre and 1 point on a share nine times in ten, but another choice of orbitals often changes a share by 10 to 60% of itself, and typically moves a centre by 0.1 eV, or by 0.3 for an early metal's d and 0.7 for a metal's p."}, "notes": ["Our DFT code projects the states on free atoms' orbitals, made orthogonal by Löwdin's method, and our own script averages over energy, so counts and shares are approximate.", "A shell's centre is the mean energy of the middle 80% of its filled states, over all its element's atoms, and its marks are the means around their 10% and 90% points. Its count includes its share of the bonds, so a formally empty shell has one too.", "Energies are from the Fermi level, and states are counted down to −12 eV, or −17 for Hf 5d and B 2p. A shell may have gaps between its marks, so its centre is a mean and needn't be a level. Weight in a distant band can pull a mark far out, and the centre too.", "Densities of states are of both spins, and are converged to about 5%, except beside narrow peaks and in dips. Those at the Fermi level are averaged over about 0.1 eV, so beside a steep edge they take in its tail.", "The rest of the states lies in shells that aren't named, such as most elements' outer s, or in no orbital, as between the atoms. Most metals' empty p shells aren't projected on, so their neighbours' counts and shares take in part of that weight.", "These states are calculated without spin–orbit coupling, which would split Hf 5d.", "The remaining notes are on the crystal's structure and ground state.", "r²SCAN puts the magnetic metals Cr, Fe and Co too low in energy beside many of their compounds, so one that has been made can seem unstable, most of all where that element is among its competing phases.", "r²SCAN can give a metal moments that are too large, or that the real one lacks, and can choose the wrong order."], "values": {"filled_shells": {"Hf 5d": {"electrons_per_atom": 3.0, "centre_eV": -3.18, "lower_mark_eV": -7.1, "upper_mark_eV": -0.7}, "Co 3d": {"electrons_per_atom": 7.8, "centre_eV": -2.77, "lower_mark_eV": -5.0, "upper_mark_eV": -0.7}, "B 2p": {"electrons_per_atom": 2.8, "centre_eV": -4.46, "lower_mark_eV": -6.7, "upper_mark_eV": -1.6}}, "states_at_the_fermi_level_per_eV_per_atom": 0.59, "mean_states_per_eV_per_atom_in_ranges_from_the_fermi_level": {"−1.5 to 0 eV": 0.76, "−0.3 to 0 eV": 0.67, "0 to 0.3 eV": 0.66, "0 to 1.5 eV": 0.77}, "shares_at_the_fermi_level_percent": {"Co 3d": 79, "Hf 5d": 9, "B 2p": 6, "the rest": 6}, "states_at_the_fermi_level_per_eV_per_atom_of_its_element": {"Hf 5d": 0.41, "Co 3d": 0.75, "B 2p": 0.15}}, "structure": {"cell": {"a": 3.156, "b": 6.39, "c": 8.307}, "sites": [["Hf", "2a", 0, 0, 0], ["Co", "2d", 0.5, 0, 0.5], ["Co", "8l", 0, 0.1918, 0.3466], ["B", "4j", 0.5, 0, 0.2481]], "relaxed_in": "r²SCAN", "starting_structure": "a calculated one from the Alexandria database"}, "ground_state": {"method": "r²SCAN", "program": "our DFT code", "energy_above_hull_meV_per_atom": 158, "magnetic_order": "ferromagnetic"}, "notes_on_the_results": {"notes": ["Within 1.5 eV of the Fermi level the density of states, per eV and atom and averaged over about 0.1 eV, is highest (1.07) at +0.65 eV. Within 1.5 eV of the Fermi level it is lowest (0.44) at the upper end of that range."]}, "run_times": {"this_property": ["Our DFT code, r²SCAN single point with density of states (8 atoms, 13×13×13 k-mesh, 23×23×23 k-mesh for the density of states, spin-polarised): 90 s on 16 vCPUs (AMD EPYC)."]}}